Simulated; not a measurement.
{"material": "amorphous SiO₂/largely crystalline HfO₂ with an oxide layer of 50% Lu and 50% Nb, at 3.6×10¹⁴ cations/cm²", "family": "thinner and thicker dipole layers between amorphous silica and largely crystalline hafnia", "design": {"dopant": "Lu", "codopant": "Nb", "share": 50, "cations": 4}, "added_cations_1e14_per_cm2": {"Lu": 1.81, "Nb": 1.81}, "method": "Learned potentials made this structure. NEP89 quenched the two films, and PET-MAD relaxed them, and then, with every mass set to 25 u, melted the middle of the stack at 5000 K, held it at 3200 K for 4.5 ps, cooled it to 1400 K in 9 ps and then to 100 K, and relaxed it. r²SCAN at 500 eV (PAW, Γ point, dipole correction) then relaxed it for up to 12 steps, towards 0.12 eV/Å. Atoms tagged 0 stayed where the potentials put them, and those tagged 2 moved as one body. The undoped stacks' and crystalline oxides' values were calculated beforehand in the DFT code, with the same PAW files. A threshold shift is the vacuum step of a blank, which is the same stack with a layer of HfO₂, less this stack's. The blank's layer has as many cations as this one. What HSE06 adds to the blank is taken from a blank with eight. No cell was tested for whether bonds still join the silica to the hafnia.", "check_against_measurements": "At this dose the method failed its check. With La, Al and Y, mean shifts from the blank were 0.165 V off, where predicting no shift gives 0.166, though the three came out in the measured order. From the stack with no layer, which wasn't the check's zero, they were 0.05 V off. The measured values were interpolated or scaled from other doses, and the other elements and quantities are unchecked at this one. No measured shift was compared for Lu. No measured shift was compared for Nb.", "limits": "There is no silicon channel, gate metal or fixed charge, and the layer was put at the interface by hand. The potentials have no explicit long-range electrostatics. PET-MAD's energies favour large dipoles more than r²SCAN's do, so it probably exaggerates differences between layers. The slab's free faces can set its gap. The melt's height is fixed by an assumed volume for each oxide, which the added thickness mostly repeats.", "note": "This is one small glass. Its step scatters from glass to glass by 0.6 to 1.2 V, depending on the layer, so only the mean of many is a prediction. A state's shares are as the DFT code divides it among the atoms, and another division would give other shares.", "zero_of_the_shifts": "The blank only adds HfO₂ to HfO₂, which should shift nothing, yet its vacuum step lies 0.21 ± 0.05 V from that of the stack with no layer, for an unknown cause. So the zero of these shifts is unsure by about that much, and those from the blank were mostly more negative than the measured ones. This layer's mean shift is negative from the blank and positive from the stack with no layer, so the calculation doesn't show which way it moves a threshold.", "threshold_shift_of_all_cells_V": {"mean": -0.045, "standard_error": 0.076, "cells": 127, "mean_from_the_stack_with_no_layer": 0.175}, "r2SCAN": {"vacuum_step_hafnia_less_silica_eV": -1.991, "slab_gap_eV": 3.855, "highest_filled_state_shares": {"Si": 0.02, "O": 0.91, "Hf": 0.02, "Nb": 0.0, "Lu": 0.04}, "lowest_empty_state_shares": {"Si": 0.0, "O": 0.39, "Hf": 0.61, "Nb": 0.0, "Lu": 0.0}, "threshold_shift_V": 0.839, "largest_force_left_eV_per_angstrom": 0.1, "dopants": {"Lu": {"effective_coordination_number": 4.44, "oxygen_bond_angstrom": 2.181, "share_of_its_oxygens_on_Si": 0.56, "share_of_its_oxygens_on_Hf": 0.44}, "Nb": {"effective_coordination_number": 4.1, "oxygen_bond_angstrom": 1.869, "share_of_its_oxygens_on_Si": 0.56, "share_of_its_oxygens_on_Hf": 0.33}}, "Si_O_Si_bridges": 41, "oxygens_on_one_Si": 14, "O_O_bonds": 0}, "structure_from_the_learned_potentials": {"cell_angstrom": [10.5, 10.5, 28.0], "elements": "Si O O O O Si O Si O O O O O O O O Si O O O O Si Si O Si Si Si Si O O O O O O O O O Si O O O Si Si O O O Si O Si Si Si Si O O Si O O O O O O O Si Si O O Si Si O Si O O Hf O O O Hf O O Hf O Hf Hf Hf O O O Hf Hf Hf O O O O O O O O O O O Hf O Hf Hf O O O Hf Hf O Hf O Hf O O O O O Hf Hf O O O O O Hf O O O O Hf Hf O Hf O O O O O O O Hf Hf Nb O O O Lu Nb Lu O O O O O", "tags": "111110011001101000000000011101110111111111001001100110110110101100000001212111111121211212121212122122221121111111212222212221112212211122221222111111111111", "positions_angstrom": [[1.085, 0.278, 11.594], [6.493, 4.1, 11.646], [6.488, 7.342, 11.626], [3.0, 7.515, 11.528], [4.151, 0.217, 10.302], [8.188, 0.898, 6.779], [1.486, 5.811, 5.13], [3.726, 1.353, 11.348], [0.61, 6.356, 12.123], [5.612, 6.841, 7.127], [10.018, 4.666, 8.39], [8.522, 3.184, 10.303], [9.278, 5.552, 13.966], [2.063, 1.444, 7.75], [8.476, 9.027, 10.504], [3.98, 1.221, 5.802], [5.26, 0.381, 6.372], [0.76, 6.857, 7.446], [5.217, 0.581, 7.973], [10.128, 4.132, 5.883], [8.543, 2.496, 7.106], [6.962, 6.324, 7.926], [1.515, 7.2, 6.04], [6.756, 0.891, 5.967], [4.861, 9.972, 9.081], [1.917, 6.425, 11.156], [10.009, 2.543, 10.435], [7.561, 9.466, 14.399], [9.312, 0.175, 5.805], [2.969, 2.576, 10.566], [8.742, 5.528, 11.304], [2.818, 5.057, 11.417], [3.102, 7.544, 6.253], [7.193, 9.584, 12.85], [4.907, 1.997, 12.218], [2.519, 0.706, 12.243], [6.222, 9.398, 9.662], [10.018, 2.633, 16.654], [1.375, 10.396, 10.038], [10.344, 1.758, 9.053], [6.898, 5.369, 9.339], [5.629, 3.362, 12.865], [1.259, 4.335, 5.844], [4.125, 8.691, 8.388], [1.455, 6.107, 9.637], [7.865, 5.227, 7.06], [2.407, 1.551, 6.12], [8.958, 7.751, 12.639], [9.544, 6.233, 12.519], [0.943, 5.465, 8.267], [9.067, 4.085, 7.139], [7.702, 9.16, 9.087], [6.435, 2.781, 14.133], [0.387, 9.993, 7.67], [7.682, 8.376, 11.812], [9.12, 9.964, 14.688], [1.448, 0.438, 5.424], [10.381, 1.406, 11.591], [1.9, 3.234, 12.967], [7.754, 7.709, 8.358], [0.609, 3.706, 10.74], [8.077, 10.421, 8.124], [7.642, 4.575, 10.605], [2.082, 3.632, 11.403], [0.643, 8.482, 5.487], [5.111, 9.277, 6.048], [0.287, 9.986, 6.046], [4.492, 8.036, 6.931], [2.027, 2.975, 5.386], [0.948, 0.635, 8.671], [1.867, 4.512, 7.347], [0.452, 2.66, 18.054], [8.523, 9.718, 21.331], [3.884, 7.964, 16.99], [4.642, 9.711, 22.817], [3.658, 2.637, 19.245], [10.117, 0.94, 18.805], [9.274, 1.17, 16.917], [4.598, 4.511, 13.306], [9.079, 6.402, 15.758], [5.974, 5.794, 18.85], [4.923, 7.694, 18.841], [0.689, 0.956, 22.428], [2.34, 6.284, 16.97], [7.408, 0.969, 21.048], [8.814, 5.949, 19.067], [6.37, 8.287, 17.561], [5.94, 0.964, 22.442], [7.47, 4.49, 18.203], [3.28, 6.202, 21.337], [1.464, 8.051, 17.658], [1.834, 9.704, 22.856], [3.663, 2.736, 15.405], [4.643, 6.205, 22.819], [3.488, 6.342, 19.188], [1.835, 6.201, 22.856], [7.275, 5.699, 16.435], [7.088, 6.217, 22.87], [1.838, 2.702, 22.855], [0.883, 6.264, 19.54], [4.693, 4.461, 20.854], [0.691, 7.954, 22.432], [4.689, 0.959, 20.856], [0.69, 4.454, 22.431], [2.622, 9.708, 17.249], [0.236, 7.566, 14.866], [4.646, 2.713, 22.811], [4.348, 5.51, 16.731], [4.842, 1.027, 18.76], [10.256, 7.687, 18.682], [0.104, 5.963, 17.115], [5.64, 6.948, 15.944], [2.207, 4.555, 17.943], [0.147, 4.658, 18.781], [9.936, 0.968, 20.844], [4.069, 0.648, 16.975], [9.94, 7.962, 20.849], [4.693, 7.953, 20.859], [9.893, 9.717, 22.802], [5.939, 4.464, 22.444], [8.526, 6.217, 21.337], [7.483, 7.972, 15.083], [7.411, 7.965, 21.051], [7.089, 2.715, 22.864], [7.085, 9.715, 22.861], [8.947, 9.709, 19.072], [4.259, 4.472, 18.541], [5.834, 3.207, 17.751], [2.162, 0.954, 21.04], [9.894, 6.212, 22.81], [8.581, 2.964, 19.236], [8.524, 2.718, 21.333], [3.279, 9.705, 21.338], [1.648, 9.991, 15.478], [7.741, 9.69, 17.226], [3.906, 9.648, 19.136], [9.937, 4.466, 20.848], [2.166, 7.952, 21.047], [7.41, 4.471, 21.053], [2.162, 4.453, 21.042], [1.229, 10.476, 18.467], [9.896, 2.714, 22.804], [5.942, 7.961, 22.446], [3.278, 2.705, 21.333], [2.214, 3.58, 14.768], [6.644, 0.548, 18.188], [4.871, 7.279, 14.271], [0.637, 9.547, 12.54], [5.646, 1.927, 15.806], [0.34, 9.266, 14.378], [4.703, 6.481, 12.377], [0.566, 2.766, 15.437], [6.768, 10.438, 15.466], [9.13, 8.13, 17.048], [9.046, 3.93, 16.819], [2.104, 5.371, 15.167]]}, "structure_after_r2SCAN": {"cell_angstrom": [10.5, 10.5, 28.0], "elements": "Si O O O O Si O Si O O O O O O O O Si O O O O Si Si O Si Si Si Si O O O O O O O O O Si O O O Si Si O O O Si O Si Si Si Si O O Si O O O O O O O Si Si O O Si Si O Si O O Hf O O O Hf O O Hf O Hf Hf Hf O O O Hf Hf Hf O O O O O O O O O O O Hf O Hf Hf O O O Hf Hf O Hf O Hf O O O O O Hf Hf O O O O O Hf O O O O Hf Hf O Hf O O O O O O O Hf Hf Nb O O O Lu Nb Lu O O O O O", "tags": "111110011001101000000000011101110111111111001001100110110110101100000001212111111121211212121212122122221121111111212222212221112212211122221222111111111111", "positions_angstrom": [[1.102, 0.286, 11.596], [6.392, 4.281, 11.659], [6.598, 7.425, 11.62], [3.146, 7.451, 11.517], [4.132, 0.172, 10.305], [8.188, 0.898, 6.779], [1.486, 5.811, 5.13], [3.721, 1.341, 11.305], [0.727, 6.33, 12.072], [5.612, 6.841, 7.127], [10.018, 4.666, 8.39], [8.493, 3.177, 10.385], [9.52, 5.532, 13.97], [2.063, 1.444, 7.75], [8.545, 9.044, 10.471], [3.98, 1.221, 5.802], [5.26, 0.381, 6.372], [0.76, 6.857, 7.446], [5.217, 0.581, 7.973], [10.128, 4.132, 5.883], [8.543, 2.496, 7.106], [6.962, 6.324, 7.926], [1.515, 7.2, 6.04], [6.756, 0.891, 5.967], [4.861, 9.972, 9.081], [2.034, 6.395, 11.111], [10.003, 2.536, 10.458], [7.846, 9.552, 14.393], [9.312, 0.175, 5.805], [2.954, 2.528, 10.495], [8.78, 5.498, 11.363], [2.91, 5.002, 11.291], [3.102, 7.544, 6.253], [7.464, 9.659, 12.85], [4.961, 1.987, 12.106], [2.542, 0.709, 12.242], [6.234, 9.41, 9.658], [10.562, 2.783, 16.567], [1.382, 10.402, 10.039], [10.332, 1.752, 9.07], [6.927, 5.386, 9.358], [5.634, 3.317, 12.81], [1.259, 4.335, 5.844], [4.125, 8.691, 8.388], [1.512, 6.116, 9.607], [7.865, 5.227, 7.06], [2.407, 1.551, 6.12], [9.079, 7.722, 12.622], [9.674, 6.215, 12.512], [0.943, 5.465, 8.267], [9.067, 4.085, 7.139], [7.712, 9.162, 9.086], [6.573, 2.814, 13.995], [0.387, 9.993, 7.67], [7.832, 8.406, 11.816], [9.418, 9.956, 14.806], [1.448, 0.438, 5.424], [10.388, 1.398, 11.609], [2.021, 3.234, 12.917], [7.754, 7.709, 8.358], [0.614, 3.697, 10.731], [8.077, 10.421, 8.124], [7.656, 4.608, 10.633], [2.107, 3.608, 11.358], [0.643, 8.482, 5.487], [5.111, 9.277, 6.048], [0.287, 9.986, 6.046], [4.492, 8.036, 6.931], [2.027, 2.975, 5.386], [0.948, 0.635, 8.671], [1.867, 4.512, 7.347], [0.947, 2.765, 17.989], [9.074, 9.749, 21.322], [4.348, 8.005, 16.954], [5.193, 9.742, 22.808], [4.198, 2.652, 19.246], [10.487, 1.087, 18.734], [9.778, 1.342, 16.801], [4.471, 4.343, 13.331], [9.572, 6.273, 15.812], [6.47, 5.82, 18.855], [5.378, 7.762, 18.823], [1.239, 0.988, 22.419], [2.825, 6.328, 17.013], [7.959, 1.0, 21.039], [9.327, 5.971, 19.064], [6.837, 8.314, 17.601], [6.491, 0.995, 22.432], [7.938, 4.562, 18.185], [3.831, 6.233, 21.328], [1.92, 8.131, 17.646], [2.384, 9.735, 22.846], [4.025, 2.743, 15.413], [5.193, 6.237, 22.81], [4.0, 6.38, 19.193], [2.386, 6.233, 22.846], [7.692, 5.74, 16.45], [7.638, 6.249, 22.86], [2.388, 2.734, 22.846], [1.4, 6.354, 19.525], [5.243, 4.493, 20.844], [1.241, 7.986, 22.423], [5.239, 0.99, 20.847], [1.24, 4.486, 22.422], [3.009, 9.808, 17.222], [0.528, 7.557, 14.818], [5.196, 2.745, 22.801], [4.818, 5.517, 16.754], [5.352, 1.026, 18.75], [10.718, 7.741, 18.659], [0.65, 5.99, 17.123], [6.04, 6.974, 15.91], [2.718, 4.601, 18.008], [0.702, 4.713, 18.804], [10.486, 1.0, 20.835], [4.533, 0.675, 16.977], [10.491, 7.994, 20.839], [5.244, 7.985, 20.85], [10.444, 9.749, 22.793], [6.49, 4.495, 22.434], [9.076, 6.249, 21.328], [7.726, 8.103, 15.132], [7.961, 7.997, 21.042], [7.639, 2.746, 22.854], [7.636, 9.746, 22.851], [9.465, 9.739, 18.984], [4.758, 4.496, 18.54], [6.346, 3.244, 17.735], [2.712, 0.985, 21.031], [10.445, 6.243, 22.801], [9.137, 2.936, 19.226], [9.074, 2.75, 21.323], [3.829, 9.736, 21.329], [2.021, 9.966, 15.443], [8.19, 9.653, 17.145], [4.363, 9.681, 19.139], [10.488, 4.497, 20.838], [2.717, 7.984, 21.038], [7.961, 4.502, 21.044], [2.713, 4.485, 21.033], [1.662, 10.648, 18.388], [10.447, 2.745, 22.795], [6.492, 7.993, 22.437], [3.829, 2.737, 21.324], [2.781, 3.76, 14.587], [7.149, 0.542, 18.172], [5.231, 7.036, 14.223], [0.693, 9.543, 12.545], [6.004, 1.991, 15.804], [0.641, 9.272, 14.406], [4.874, 6.398, 12.29], [1.094, 3.014, 15.375], [7.096, 10.551, 15.456], [9.537, 8.046, 17.029], [9.536, 4.073, 16.766], [2.588, 5.506, 15.173]]}, "run_times": ["melt and quench of 2 cells with the learned potential PET-MAD, 64 runs (156 atoms): 2,317 to 8,830 s each on 4 vCPUs (AMD EPYC, Intel Xeon).", "r²SCAN relaxation, 128 runs (156 atoms): 82 to 700 s each on 16 vCPUs (AMD EPYC, Intel Xeon).", "HSE06 single point, 4 runs (156 atoms): 394 to 645 s each on 16 vCPUs (AMD EPYC, Intel Xeon)."]}